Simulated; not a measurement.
{"formula": "BaSrZn2O2Se2", "space_group": "P3m1", "property": "infrared spectrum", "method": {"name": "r²SCAN, from the harmonic vibrations at Γ and the Born charges", "program": "dft", "known_error": "In our tests of r²SCAN on 200 measured infrared and Raman lines of 41 crystals, half of the frequencies were within 1.6% and nine in ten within 7%, soft ones worst, but no intensity was compared with a measurement."}, "notes": ["By symmetry, the optical modes are 7A1 + 7E, seen in both Raman and infrared spectra.", "Only a few kinds of bond are examined in naming a mode's motion, so it may also stretch others.", "The lines are at their harmonic, transverse frequencies. Stability away from Γ wasn't calculated. Intensities are areas, averaged over directions and for a mole of the formula as it's written. A relative one has the largest as 100. Brackets give the direction of the field that is absorbed. Only the main shares of the kinetic energy are given.", "The remaining notes are on the crystal's structure and ground state.", "The gap in r²SCAN is typically 20 to 30% too narrow, by our tests."], "caution": "Some of these results are doubtful; see the notes after them.", "values": {"infrared_active_lines": 14, "strongest_line_cm-1": 535, "its_intensity_km_per_mol": 972, "total_intensity_km_per_mol": 3389, "highest_polar_longitudinal_frequency_cm-1": 600, "lines": [{"frequency_cm-1": 49, "symmetry": "E (⊥ c)", "relative_intensity": 0, "raman_active": true, "kinetic_energy": "Zn 28%, Se 26%, Ba 25%"}, {"frequency_cm-1": 69, "symmetry": "E (⊥ c)", "relative_intensity": 0, "raman_active": true, "kinetic_energy": "Ba 36%, Se 28%, Zn 24%"}, {"frequency_cm-1": 87, "symmetry": "E (⊥ c)", "relative_intensity": 2, "raman_active": true, "kinetic_energy": "Sr 48%, Zn 21%, Se 20%"}, {"frequency_cm-1": 91, "symmetry": "A1 (∥ c)", "relative_intensity": 0, "raman_active": true, "kinetic_energy": "Zn 35%, Ba 24%, Se 21%"}, {"frequency_cm-1": 118, "symmetry": "A1 (∥ c)", "relative_intensity": 6, "raman_active": true, "kinetic_energy": "Se 54%, Ba 41%"}, {"frequency_cm-1": 130, "symmetry": "A1 (∥ c)", "relative_intensity": 14, "raman_active": true, "kinetic_energy": "Sr 55%, Se 44%"}, {"frequency_cm-1": 157, "symmetry": "E (⊥ c)", "relative_intensity": 44, "raman_active": true, "kinetic_energy": "Zn 52%, Se 48%", "motion": "stretches Zn–Se"}, {"frequency_cm-1": 159, "symmetry": "E (⊥ c)", "relative_intensity": 26, "raman_active": true, "kinetic_energy": "Zn 52%, Se 48%", "motion": "stretches Zn–Se"}, {"frequency_cm-1": 192, "symmetry": "A1 (∥ c)", "relative_intensity": 0, "raman_active": true, "kinetic_energy": "Zn 61%, Se 23%", "motion": "shifts ZnO groups"}, {"frequency_cm-1": 200, "symmetry": "A1 (∥ c)", "relative_intensity": 0, "raman_active": true, "kinetic_energy": "Zn 49%, Se 29%"}, {"frequency_cm-1": 301, "symmetry": "E (⊥ c)", "relative_intensity": 99, "raman_active": true, "kinetic_energy": "O 93%", "motion": "turns ZnO groups"}, {"frequency_cm-1": 313, "symmetry": "E (⊥ c)", "relative_intensity": 56, "raman_active": true, "kinetic_energy": "O 89%", "motion": "turns ZnO groups"}, {"frequency_cm-1": 535, "symmetry": "A1 (∥ c)", "relative_intensity": 100, "raman_active": true, "kinetic_energy": "O 86%", "motion": "stretches Zn–O"}, {"frequency_cm-1": 598, "symmetry": "A1 (∥ c)", "relative_intensity": 0, "raman_active": true, "kinetic_energy": "O 87%", "motion": "stretches Zn–O"}]}, "structure": {"cell": {"a": 4.091, "c": 12.048}, "sites": [["Ba", "1a", 0, 0, 0], ["Sr", "1b", "1/3", "2/3", 0.4996], ["Zn", "1c", "2/3", "1/3", 0.2891], ["Zn", "1c", "2/3", "1/3", 0.7716], ["O", "1c", "2/3", "1/3", 0.4456], ["O", "1c", "2/3", "1/3", 0.9285], ["Se", "1a", 0, 0, 0.6974], ["Se", "1b", "1/3", "2/3", 0.2145]], "relaxed_in": "r²SCAN", "starting_structure": "a calculated one from the Open Quantum Materials Database"}, "ground_state": {"method": "r²SCAN", "program": "dft", "energy_above_hull_meV_per_atom": 24, "magnetic_order": "none"}, "notes_on_the_results": {"notes": ["The second strongest line, at 301 cm⁻¹, is 99% as strong as the strongest, so a small error could make them change places.", "The Born charges, as means over directions and each element's atoms, are 2.70 for Ba, 2.51 for Sr, 2.05 for Zn, −2.49 for O and −2.17 for Se. A line's dipole needn't follow from the mean Born charges, since their principal values run from −2.49 to −1.50 for Se."]}, "run_times": {"this_property": ["r²SCAN DFPT Γ-point phonons, permittivity and Born charges with their ground state (8 atoms, 144 k-points, further k-points of its own for the field's response): 45 s on 16 vCPUs (AMD EPYC)."]}}